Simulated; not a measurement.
{"formula": "Mg3Ir3Si8", "space_group": "F-43m", "property": "surface energy and work function", "of": {"face": "(1 0 0)", "terminations": ["half a plane of Mg, with 4 Si at 0.37 Å beneath it as cut", "half a plane of Mg, with 2 Si at 0.93 Å beneath it as cut"]}, "method": {"name": "r²SCAN on a slab", "program": "dft", "known_error": "In our r²SCAN tests, work functions were 0.2 eV too low on average and up to 0.7 (37 faces of 16 crystals), and five elements' mean surface energies within 21% of measurement; compounds' are untested."}, "notes": ["The surface stress is rough: in our test on one face of a metal, it went from 0.8 to 1.9 N/m with the mesh and the thickness.", "The cut leaves half of one plane on each side, and a face that ends in a whole plane can have very different values.", "The slab's two sides differ, so its energy and stress are their means, and any pair of numbers is in the order of the terminations.", "The slab is bare and stoichiometric. A learned potential (PET-OMat) chose its cut and starting positions, from which r²SCAN relaxed it, with its middle held. A reconstruction may have been missed, and no other thickness was tried.", "The values leave out spin–orbit coupling."], "values": {"mean_surface_energy_J_per_m2": 1.48, "work_function_eV": [4.48, 4.18], "mean_tensile_surface_stress_averaged_over_directions_N_per_m": 0.2, "outer_atoms_move_out_from_slab_middle_A": [{"Mg": -0.28}, {"Mg": -0.27}]}, "structure": {"cell": {"a": 12.202}, "sites": [["Mg", "4a", 0, 0, 0], ["Mg", "4c", 0.25, 0.25, 0.25], ["Mg", "16e", 0.6495, 0.6495, 0.6495], ["Ir", "24f", 0.2552, 0, 0], ["Si", "16e", 0.4265, 0.4265, 0.4265], ["Si", "48h", 0.18, 0.18, 0.0302]], "relaxed_in": "r²SCAN", "starting_structure": "a calculated one from the Materials Project", "slab": {"atoms": 112, "thickness_A": 12.2, "surface_cell": {"a": 8.63, "b": 17.26, "gamma": 90.0}}}, "ground_state": {"method": "r²SCAN", "program": "dft", "energy_above_hull_meV_per_atom": 3, "magnetic_order": "none"}, "notes_on_the_results": {"notes": ["The cut breaks 20.1 Mg–Si (2.94 to 3.13 Å), 8.1 Ir–Si (2.41 to 2.45 Å), 5.4 Mg–Ir (2.83 to 3.11 Å) and 5.4 Si–Si (2.58 Å) bonds per nm², besides 2.7 Mg–Mg (3.47 Å) contacts, for the two new faces together.", "Another cut of this face gives 1.48 J/m², as the mean of its two sides.", "The remaining notes are on the crystal's structure and ground state.", "The ground state's Fermi level lies about 0.4 eV below a gap of about 0.5 eV, with 2 holes between them for every 28 atoms."]}, "run_times": {"this_property": ["The learned potential PET-OMat, first guess at the structure, which DFT may not use (28 atoms): 14 s on 4 vCPUs (AMD EPYC).", "The learned potential PET-OMat, screening and relaxations of candidate slabs, 4 runs: from 91 s (at most 112 atoms, 1 face) to 4.2 min (at most 112 atoms, 6 faces) on 16 vCPUs, summing to 12 min.", "r²SCAN relaxation in a fixed cell, 5 runs (cell with vacuum): from 49 s (56 atoms, 25 k-points, 5 steps) to 4.4 min (112 atoms, 15 k-points, 7 steps) on 16 vCPUs (AMD EPYC), summing to 11 min.", "r²SCAN single point, 10 runs: from 30 s (56 atoms, 49 k-points, cell with vacuum) to 4.4 min (56 atoms, 308 k-points) on 16 vCPUs (AMD EPYC), summing to 24 min.", "Together these used 13 vCPU-hours.", "These runs were for 5 cuts of its faces together."]}}